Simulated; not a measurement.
{"material": "amorphous GeO₂ on monolayer MoSe₂", "family": "amorphous insulators on monolayer channels", "design": {"channel": "MoSe2", "host": "Ge", "guest": null, "share": 0.4, "nitrogen": 0}, "what": "one periodic stack of amorphous GeO₂ and monolayer MoSe₂, with two interfaces", "formula": "Mo12Ge45H8O94Se24", "method": "A stack is periodic, with one perfect trigonal prismatic sheet of 12 formula units between the two faces of a film of the insulator. The film was melted and quenched alone by the learned potential PET-MAD, with every mass set to 25 u, and four hydrogens on each face, which extra anions balance (two H₂O in an oxide). Restraints kept it within 21 Å, the anions apart, and each hydrogen on an anion near its face. That potential, with D3's dispersion, laid the sheet on the film and set the stack's height. Then r²SCAN+rVV10 relaxed its atoms for up to about eight steps at Γ, and r²SCAN at one other k-point lined up the sheet and the film's middle by the potentials at their atoms. The insulator's edges are medians over 6 cells of the glass alone, which PET-MAD quenched and r²SCAN relaxed. They are from PBE0 with 1/ε∞ of exact exchange, in one snapshot of PET-MAD's zero-point and 300 K vibrations. The sheet is cut from the 2H crystal, as r²SCAN+rVV10 relaxes that. Its edges are the free sheet's in HSE06, each moved as spin–orbit coupling moves r²SCAN's. The code is our DFT code, but for the crystal, the spin–orbit shifts and the glass's ε∞, which are VASP's.", "check_against_measurements": {"summary": "This method failed its check, against 20 barriers for holes by photoemission on MoS₂ and WS₂ of one or more layers. A change of insulator was 1.31 eV off (root mean square), where 0.5 was allowed and predicting no change gives 1.28. The values were 1.0 eV off, and the worst, one each of TiO₂ and ZnO, 2.5 eV. Three changes of channel on silica were 0.95 eV off, against 0.57. Six conduction edges by internal photoemission were from 0.4 eV too low to 1.4 eV too high. These figures are from before hydrogen was tethered to the anions in the melt. The channel's gap, which the barrier for electrons subtracts, is unchecked, as are the density, the permittivity and the bonds.", "properties": {}}, "caveats": ["The barriers rest on the dipoles of the film's faces, which the potential and the assumed amount of hydrogen set, and the standard errors leave that out. The potential feels no long-range field, and nothing keeps a film unpolarised. So a stack's barriers are for the film's middle, between faces whose own can differ by 2 eV. An insulator that is grown on a sheet may meet it quite differently, and its screening of the sheet's gap isn't included.", "A stack has a gap if r²SCAN gives it over 0.3 eV at its one k-point. The others are averaged in, and the mean is unsound if they are the majority.", "By our own rule, a cell is partly crystallised if its cations' strongest Bragg peak is over half a perfect crystal's. Glassy ones have 0.15 to 0.4 of it, and some lie between.", "The hybrid's gaps of these glasses can miss those of real films by about 2 eV either way. Silica's is 9.9 eV against a measured 8.9 (Afanas'ev and Stesmans, 2000).", "The quick quench leaves defects in some films, such as molecules of water, or silicon with under four anions."], "this_stack": {"electron_barrier_ev": 0.493, "hole_barrier_ev": 4.353, "r2scan_gap_at_one_k_point_ev": 1.85}, "mean_of_all_stacks": {"electron_barrier_ev": 0.182, "hole_barrier_ev": 4.664, "percent_with_a_gap": 81.25}, "partly_crystallised": false, "strongest_bragg_peak_of_the_cations": 0.205, "closest_pair_across_without_hydrogen": {"atoms": "Se–O", "angstrom": 3.14}, "hydrogens_on_no_anion": 0, "oxygens_with_two_or_more_hydrogens": 0, "quench_ps": 14.4, "structure_from_learned_potential": {"lattice_angstrom": [[11.46, 0.0, 0.0], [-5.73, 9.924, 0.0], [0.0, 0.0, 29.148]], "sites_fractional": [["Mo", 0.1602, 0.6527, 0.0605], ["Se", 0.8268, 0.3186, 0.0048], ["Se", 0.8267, 0.3196, 0.1177], ["Mo", 0.3274, 0.986, 0.0601], ["Se", 0.9933, 0.6521, 0.0034], ["Se", 0.9932, 0.6529, 0.1172], ["Mo", 0.161, 0.1533, 0.0608], ["Se", 0.8261, 0.8199, 0.0032], ["Se", 0.8258, 0.8184, 0.1168], ["Mo", 0.3275, 0.486, 0.0604], ["Se", 0.9942, 0.1531, 0.0041], ["Se", 0.9936, 0.1521, 0.1176], ["Mo", 0.4923, 0.818, 0.0606], ["Se", 0.1601, 0.4857, 0.0038], ["Se", 0.1611, 0.487, 0.1174], ["Mo", 0.494, 0.3198, 0.0604], ["Se", 0.1595, 0.9861, 0.0039], ["Se", 0.1595, 0.9843, 0.1159], ["Mo", 0.6593, 0.6523, 0.0599], ["Se", 0.3271, 0.319, 0.0036], ["Se", 0.3279, 0.32, 0.1173], ["Mo", 0.8263, 0.9856, 0.0606], ["Se", 0.4925, 0.6524, 0.003], ["Se", 0.4936, 0.6521, 0.1171], ["Mo", 0.6599, 0.1517, 0.0608], ["Se", 0.3266, 0.819, 0.0034], ["Se", 0.3261, 0.8194, 0.1173], ["Mo", 0.8264, 0.4863, 0.0607], ["Se", 0.4942, 0.1529, 0.0036], ["Se", 0.4943, 0.1529, 0.1169], ["Mo", 0.9921, 0.8184, 0.06], ["Se", 0.6604, 0.4859, 0.0035], ["Se", 0.6598, 0.487, 0.117], ["Mo", 0.9942, 0.3194, 0.0611], ["Se", 0.6581, 0.984, 0.0044], ["Se", 0.6597, 0.9848, 0.1174], ["Ge", 0.2684, 0.7415, 0.6883], ["Ge", 0.6909, 0.8618, 0.793], ["O", 0.3652, 0.256, 0.3086], ["O", 0.6863, 0.9627, 0.4045], ["Ge", 0.7971, 0.0315, 0.2555], ["Ge", 0.1332, 0.4426, 0.8276], ["Ge", 0.8776, 0.4676, 0.8441], ["O", 0.1221, 0.2841, 0.3172], ["Ge", 0.4158, 0.5219, 0.5269], ["O", 0.7999, 0.2742, 0.8341], ["Ge", 0.1074, 0.0959, 0.6902], ["Ge", 0.4556, 0.58, 0.8195], ["O", 0.584, 0.1312, 0.4356], ["O", 0.0741, 0.392, 0.6879], ["O", 0.2367, 0.8287, 0.4922], ["O", 0.4089, 0.9758, 0.5674], ["O", 0.146, 0.0862, 0.3674], ["O", 0.6568, 0.0368, 0.2357], ["Ge", 0.3685, 0.0382, 0.8639], ["O", 0.509, 0.0496, 0.8931], ["O", 0.5568, 0.5241, 0.5489], ["O", 0.3313, 0.096, 0.6328], ["Ge", 0.7314, 0.1486, 0.7873], ["Ge", 0.4993, 0.6958, 0.7183], ["O", 0.3016, 0.0324, 0.7552], ["O", 0.524, 0.9091, 0.3217], ["O", 0.1021, 0.8107, 0.3645], ["O", 0.0545, 0.3179, 0.8722], ["Ge", 0.1073, 0.6589, 0.3652], ["O", 0.8627, 0.2232, 0.4595], ["O", 0.6322, 0.7138, 0.684], ["O", 0.259, 0.0456, 0.9044], ["O", 0.8058, 0.0355, 0.3156], ["Ge", 0.0327, 0.4742, 0.646], ["O", 0.6035, 0.3341, 0.7794], ["O", 0.1975, 0.2284, 0.2327], ["O", 0.1374, 0.6875, 0.222], ["Ge", 0.0827, 0.5603, 0.2626], ["O", 0.5911, 0.7406, 0.8348], ["O", 0.706, 0.5508, 0.3052], ["Ge", 0.7019, 0.0803, 0.4457], ["Ge", 0.856, 0.5708, 0.4175], ["Ge", 0.5931, 0.4488, 0.5943], ["Ge", 0.9345, 0.81, 0.7456], ["O", 0.2537, 0.7611, 0.7473], ["O", 0.8333, 0.2485, 0.562], ["O", 0.5432, 0.1591, 0.2831], ["O", 0.1058, 0.4493, 0.5972], ["O", 0.5623, 0.077, 0.777], ["O", 0.2441, 0.1595, 0.5466], ["O", 0.9372, 0.5353, 0.3728], ["Ge", 0.5231, 0.9974, 0.2731], ["O", 0.1975, 0.7043, 0.5797], ["O", 0.2997, 0.5501, 0.8432], ["O", 0.5428, 0.4534, 0.708], ["O", 0.3259, 0.3789, 0.384], ["Ge", 0.1848, 0.0697, 0.2372], ["O", 0.4421, 0.3534, 0.6242], ["Ge", 0.8504, 0.1606, 0.517], ["O", 0.3844, 0.6462, 0.5474], ["O", 0.167, 0.6251, 0.3152], ["O", 0.4207, 0.1803, 0.8276], ["O", 0.4293, 0.509, 0.4674], ["O", 0.033, 0.9458, 0.213], ["O", 0.6552, 0.3499, 0.5711], ["Ge", 0.6842, 0.5937, 0.6859], ["Ge", 0.0056, 0.2803, 0.7322], ["O", 0.5965, 0.3077, 0.365], ["Ge", 0.8922, 0.8264, 0.2438], ["Ge", 0.2448, 0.8542, 0.5516], ["O", 0.1154, 0.3483, 0.7791], ["Ge", 0.1951, 0.0602, 0.5958], ["O", 0.8562, 0.3946, 0.6405], ["O", 0.0882, 0.0897, 0.6301], ["O", 0.3248, 0.0947, 0.2044], ["O", 0.0446, 0.7977, 0.7847], ["O", 0.9079, 0.4857, 0.269], ["Ge", 0.469, 0.1946, 0.3296], ["O", 0.9358, 0.1774, 0.2359], ["O", 0.8309, 0.8498, 0.7779], ["Ge", 0.7667, 0.6997, 0.3375], ["O", 0.5908, 0.3193, 0.8919], ["Ge", 0.7382, 0.2797, 0.6011], ["Ge", 0.2053, 0.5677, 0.5556], ["Ge", 0.6668, 0.9152, 0.3474], ["Ge", 0.5915, 0.2843, 0.4249], ["O", 0.3614, 0.6584, 0.6841], ["O", 0.8393, 0.2428, 0.7434], ["O", 0.582, 0.8495, 0.7487], ["O", 0.1045, 0.6407, 0.667], ["Ge", 0.1575, 0.2298, 0.5207], ["Ge", 0.7805, 0.5236, 0.2565], ["Ge", 0.1327, 0.6699, 0.4677], ["O", 0.7752, 0.8798, 0.2331], ["O", 0.0469, 0.927, 0.7055], ["O", 0.1289, 0.8976, 0.574], ["O", 0.9753, 0.659, 0.46], ["O", 0.8923, 0.4221, 0.9022], ["Ge", 0.8898, 0.2708, 0.8868], ["O", 0.1898, 0.241, 0.4619], ["Ge", 0.0956, 0.2854, 0.2582], ["O", 0.9064, 0.8194, 0.3041], ["O", 0.9865, 0.1395, 0.532], ["Ge", 0.4303, 0.2978, 0.6816], ["O", 0.6151, 0.1336, 0.6293], ["O", 0.7635, 0.5185, 0.8368], ["O", 0.4366, 0.5687, 0.7604], ["O", 0.759, 0.0276, 0.814], ["O", 0.2873, 0.8852, 0.8345], ["O", 0.1868, 0.9804, 0.2851], ["O", 0.443, 0.2676, 0.4472], ["Ge", 0.2371, 0.2512, 0.3448], ["O", 0.2463, 0.3966, 0.5415], ["O", 0.1309, 0.4454, 0.2422], ["O", 0.6498, 0.7557, 0.3414], ["O", 0.2661, 0.2355, 0.7036], ["O", 0.1244, 0.5395, 0.5015], ["O", 0.8319, 0.6548, 0.7184], ["Ge", 0.3513, 0.3511, 0.4409], ["Ge", 0.5759, 0.3729, 0.8352], ["O", 0.8367, 0.6664, 0.2207], ["O", 0.6972, 0.012, 0.5012], ["Ge", 0.4404, 0.0289, 0.6251], ["O", 0.484, 0.4564, 0.8428], ["O", 0.3766, 0.9046, 0.2412], ["Ge", 0.1932, 0.9733, 0.345], ["O", 0.4961, 0.1995, 0.7027], ["O", 0.0378, 0.5275, 0.8203], ["O", 0.3655, 0.0413, 0.3579], ["O", 0.7947, 0.6715, 0.3941], ["O", 0.7313, 0.4285, 0.4455], ["O", 0.1988, 0.6632, 0.4135], ["O", 0.6562, 0.3854, 0.2266], ["O", 0.9904, 0.1261, 0.7183], ["Ge", 0.474, 0.1642, 0.7633], ["O", 0.798, 0.1212, 0.9159], ["Ge", 0.2208, 0.8713, 0.7788], ["O", 0.3797, 0.8979, 0.6643], ["O", 0.7201, 0.5676, 0.6297], ["H", 0.6332, 0.3032, 0.2435], ["H", 0.3958, 0.1879, 0.2061], ["H", 0.3595, 0.9697, 0.225], ["H", 0.2277, 0.7604, 0.2303], ["H", 0.2288, 0.106, 0.8938], ["H", 0.5549, 0.1437, 0.903], ["H", 0.6603, 0.3948, 0.9086], ["H", 0.707, 0.0707, 0.9033]]}, "structure_after_r2scan": {"lattice_angstrom": [[11.46, 0.0, 0.0], [-5.73, 9.924, 0.0], [0.0, 0.0, 29.148]], "sites_fractional": [["Mo", 0.1655, 0.6179, 0.0606], ["Se", 0.8338, 0.2854, 0.0042], ["Se", 0.8331, 0.2849, 0.1177], ["Mo", 0.3327, 0.9511, 0.0602], ["Se", 0.9995, 0.618, 0.0033], ["Se", 0.9985, 0.6173, 0.1178], ["Mo", 0.1657, 0.117, 0.0602], ["Se", 0.8325, 0.7849, 0.0031], ["Se", 0.8318, 0.7848, 0.1172], ["Mo", 0.3328, 0.4517, 0.0602], ["Se", 0.9997, 0.1181, 0.0033], ["Se", 0.9996, 0.1176, 0.1174], ["Mo", 0.4987, 0.7842, 0.0606], ["Se", 0.1659, 0.4517, 0.0034], ["Se", 0.1665, 0.4515, 0.1176], ["Mo", 0.5, 0.2849, 0.0599], ["Se", 0.1646, 0.9493, 0.0035], ["Se", 0.165, 0.949, 0.1167], ["Mo", 0.6655, 0.6184, 0.0601], ["Se", 0.3325, 0.2843, 0.0031], ["Se", 0.3333, 0.285, 0.1168], ["Mo", 0.8327, 0.9516, 0.0602], ["Se", 0.4988, 0.6183, 0.0032], ["Se", 0.4992, 0.6178, 0.1175], ["Mo", 0.6665, 0.1177, 0.0604], ["Se", 0.3322, 0.7841, 0.0034], ["Se", 0.3323, 0.7848, 0.1176], ["Mo", 0.8332, 0.452, 0.0604], ["Se", 0.5, 0.118, 0.0032], ["Se", 0.5005, 0.1182, 0.117], ["Mo", 0.9981, 0.7832, 0.0604], ["Se", 0.6669, 0.4522, 0.0032], ["Se", 0.6661, 0.4521, 0.117], ["Mo", 0.0003, 0.2847, 0.0606], ["Se", 0.6647, 0.95, 0.0036], ["Se", 0.6662, 0.9512, 0.1175], ["Ge", 0.2626, 0.7529, 0.6874], ["Ge", 0.691, 0.8732, 0.7895], ["O", 0.3634, 0.2646, 0.3082], ["O", 0.6954, 0.9839, 0.4038], ["Ge", 0.7971, 0.0389, 0.2541], ["Ge", 0.1278, 0.4455, 0.8287], ["Ge", 0.8736, 0.4696, 0.8455], ["O", 0.1183, 0.2884, 0.316], ["Ge", 0.4136, 0.5256, 0.5276], ["O", 0.7973, 0.2789, 0.8344], ["Ge", 0.1051, 0.1046, 0.6907], ["Ge", 0.4485, 0.5883, 0.8133], ["O", 0.5823, 0.1439, 0.4346], ["O", 0.077, 0.4031, 0.6897], ["O", 0.2349, 0.8324, 0.4946], ["O", 0.4141, 0.9776, 0.569], ["O", 0.1456, 0.0935, 0.3674], ["O", 0.6566, 0.0451, 0.2352], ["Ge", 0.3733, 0.0521, 0.8619], ["O", 0.5205, 0.0635, 0.8861], ["O", 0.5535, 0.5238, 0.5491], ["O", 0.3513, 0.1294, 0.6261], ["Ge", 0.7277, 0.1586, 0.7868], ["Ge", 0.4988, 0.7119, 0.7136], ["O", 0.3009, 0.0359, 0.7525], ["O", 0.5268, 0.9199, 0.3221], ["O", 0.102, 0.8174, 0.3645], ["O", 0.051, 0.3247, 0.8737], ["Ge", 0.1053, 0.6647, 0.3663], ["O", 0.8606, 0.2407, 0.4604], ["O", 0.6283, 0.7167, 0.6806], ["O", 0.2711, 0.0611, 0.9047], ["O", 0.8086, 0.0472, 0.3145], ["Ge", 0.0301, 0.4798, 0.6477], ["O", 0.6153, 0.335, 0.779], ["O", 0.2006, 0.239, 0.2323], ["O", 0.1315, 0.6979, 0.2255], ["Ge", 0.0802, 0.5666, 0.2641], ["O", 0.5846, 0.7477, 0.8287], ["O", 0.7112, 0.5644, 0.3085], ["Ge", 0.7022, 0.0962, 0.445], ["Ge", 0.8548, 0.5813, 0.4191], ["Ge", 0.5851, 0.4537, 0.5972], ["Ge", 0.9352, 0.8191, 0.7457], ["O", 0.253, 0.7653, 0.7471], ["O", 0.8262, 0.2621, 0.5622], ["O", 0.5467, 0.1685, 0.2841], ["O", 0.1011, 0.4528, 0.5986], ["O", 0.5588, 0.0793, 0.7741], ["O", 0.2328, 0.159, 0.5437], ["O", 0.935, 0.5425, 0.3751], ["Ge", 0.524, 0.0063, 0.273], ["O", 0.1988, 0.7081, 0.5817], ["O", 0.2969, 0.5534, 0.8412], ["O", 0.5437, 0.4637, 0.7131], ["O", 0.3197, 0.3857, 0.3837], ["Ge", 0.1857, 0.0791, 0.2363], ["O", 0.4353, 0.3816, 0.629], ["Ge", 0.8451, 0.175, 0.5175], ["O", 0.383, 0.6499, 0.5485], ["O", 0.1642, 0.6263, 0.3173], ["O", 0.4176, 0.1889, 0.8233], ["O", 0.4251, 0.5133, 0.4681], ["O", 0.0309, 0.9573, 0.2135], ["O", 0.6344, 0.3409, 0.5776], ["Ge", 0.6828, 0.5999, 0.6875], ["Ge", 0.002, 0.2874, 0.7331], ["O", 0.5908, 0.3187, 0.3648], ["Ge", 0.8933, 0.8354, 0.2446], ["Ge", 0.2484, 0.8589, 0.5539], ["O", 0.1084, 0.3479, 0.7807], ["Ge", 0.2, 0.0721, 0.5954], ["O", 0.8532, 0.3984, 0.643], ["O", 0.0943, 0.1012, 0.6302], ["O", 0.3262, 0.0983, 0.206], ["O", 0.0455, 0.8052, 0.7837], ["O", 0.9059, 0.4911, 0.272], ["Ge", 0.4665, 0.2023, 0.3288], ["O", 0.9365, 0.1834, 0.2343], ["O", 0.8324, 0.8593, 0.7779], ["Ge", 0.7728, 0.7153, 0.3392], ["O", 0.5756, 0.3296, 0.8893], ["Ge", 0.7326, 0.283, 0.6048], ["Ge", 0.2037, 0.5704, 0.5572], ["Ge", 0.6714, 0.9294, 0.3472], ["Ge", 0.5854, 0.2952, 0.4244], ["O", 0.3716, 0.6906, 0.6761], ["O", 0.837, 0.2539, 0.743], ["O", 0.5906, 0.8661, 0.7429], ["O", 0.0978, 0.6457, 0.6679], ["Ge", 0.1498, 0.2361, 0.5203], ["Ge", 0.7808, 0.5324, 0.2592], ["Ge", 0.1306, 0.6742, 0.4696], ["O", 0.7722, 0.8838, 0.2344], ["O", 0.0443, 0.9352, 0.7046], ["O", 0.137, 0.906, 0.5778], ["O", 0.9719, 0.6611, 0.4631], ["O", 0.883, 0.4217, 0.9033], ["Ge", 0.8845, 0.2719, 0.8884], ["O", 0.1812, 0.2501, 0.4616], ["Ge", 0.0953, 0.2931, 0.2567], ["O", 0.9106, 0.8346, 0.3054], ["O", 0.98, 0.1527, 0.5329], ["Ge", 0.4267, 0.3133, 0.6843], ["O", 0.616, 0.1318, 0.6322], ["O", 0.7646, 0.5269, 0.8362], ["O", 0.4174, 0.5845, 0.7547], ["O", 0.7589, 0.0371, 0.8113], ["O", 0.2874, 0.896, 0.8341], ["O", 0.1855, 0.9886, 0.2845], ["O", 0.4347, 0.2726, 0.4469], ["Ge", 0.2341, 0.2577, 0.3439], ["O", 0.2437, 0.4011, 0.5427], ["O", 0.1292, 0.4539, 0.2425], ["O", 0.6548, 0.7697, 0.3442], ["O", 0.2616, 0.2442, 0.7058], ["O", 0.1232, 0.5433, 0.503], ["O", 0.8313, 0.6635, 0.7191], ["Ge", 0.3436, 0.3568, 0.4405], ["Ge", 0.5807, 0.3861, 0.8316], ["O", 0.8407, 0.6746, 0.2233], ["O", 0.6936, 0.0269, 0.5007], ["Ge", 0.4407, 0.0402, 0.6257], ["O", 0.4836, 0.4649, 0.8313], ["O", 0.3757, 0.9109, 0.2426], ["Ge", 0.191, 0.9799, 0.3442], ["O", 0.4917, 0.2109, 0.7018], ["O", 0.0345, 0.5318, 0.8215], ["O", 0.3637, 0.0488, 0.3572], ["O", 0.8031, 0.6899, 0.3961], ["O", 0.7232, 0.4404, 0.4456], ["O", 0.1964, 0.6707, 0.4153], ["O", 0.6518, 0.3974, 0.2302], ["O", 0.9846, 0.1337, 0.7164], ["Ge", 0.4728, 0.1696, 0.7624], ["O", 0.7959, 0.1151, 0.913], ["Ge", 0.2217, 0.8782, 0.7783], ["O", 0.347, 0.9158, 0.6655], ["O", 0.7178, 0.5679, 0.6318], ["H", 0.63, 0.3121, 0.2447], ["H", 0.3822, 0.1892, 0.1945], ["H", 0.3614, 0.9749, 0.2244], ["H", 0.2251, 0.7674, 0.2316], ["H", 0.2827, 0.1508, 0.9059], ["H", 0.5587, 0.1487, 0.9025], ["H", 0.6345, 0.403, 0.9093], ["H", 0.7027, 0.0682, 0.902]]}, "definitions": "The barrier for holes is the channel's valence edge less the insulator's, and that for electrons is the insulator's conduction edge less the channel's. By our own rule, the glass's valence edge passes over one filled level for every 20 anions, which in oxides usually puts it 0.2 to 0.7 eV under the highest, and with nitrogen can put it further. Its conduction edge passes over up to as many empty levels that are spread over fewer than ten atoms.", "run_times": ["r²SCAN and HSE06 on the channel in our DFT code, 2 runs (3 to 12 atoms): 10 to 58 s each on 16 vCPUs (AMD EPYC).", "melt, quench and vibrations of the glass with PET-MAD, 6 runs (114 atoms): 2,234 to 2,953 s each on 4 vCPUs (AMD EPYC).", "r²SCAN relaxation of the glass in our DFT code, 6 runs (114 atoms): 148 to 634 s each on 16 vCPUs (AMD EPYC, Intel Xeon).", "levels of the glass in our DFT code, once with HSE06 and twice with dielectric-dependent PBE0, 6 runs (114 atoms): 408 to 4,064 s each on 16 vCPUs (AMD EPYC, Intel Xeon).", "melt and quench of the film with PET-MAD, 16 runs (147 atoms): 1,257 to 2,269 s each on 4 vCPUs (AMD EPYC, Intel Xeon).", "relaxation of the sheet on the film with PET-MAD and D3, 16 runs (183 atoms): 307 to 753 s each on 4 vCPUs (AMD EPYC, Intel Xeon).", "r²SCAN+rVV10 relaxation of the stack in our DFT code, 16 runs (183 atoms): 97 to 170 s each on 16 vCPUs (AMD EPYC)."]}